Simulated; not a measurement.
{"formula": "BaZnAsF", "space_group": "P4/nmm", "property": "band gap", "method": {"name": "HSE06, without phonons or spin–orbit coupling, but for the values that name the coupling", "program": "dft", "known_error": "In our tests on 150 semiconductors to which it gave 1 to 4 eV, HSE06 missed the measured gap by 0.3 eV on average, and was up to about 1 eV too narrow in ionic ones."}, "notes": ["In our tests on 16 gaps under 4 eV, HSE06 with the coupling was 0.2 eV narrower than measured on average, and it can be 1 eV narrower in an ionic crystal."], "structure": {"origin_choice": 2, "cell": {"a": 4.234, "c": 9.565}, "sites": [["Ba", "2c", 0.25, 0.25, 0.3366], ["Zn", "2a", 0.75, 0.25, 0], ["As", "2c", 0.25, 0.25, 0.8455], ["F", "2b", 0.75, 0.25, 0.5]], "relaxed_in": "r²SCAN", "starting_structure": "a calculated one from the Materials Project"}, "values": {"band_gap_eV": 1.01, "gap_type": "direct", "valence_top_at": "Γ", "conduction_bottom_at": "Γ", "least_direct_gap_eV": 1.01, "band_gap_with_spin_orbit_eV": 0.92}, "ground_state": {"method": "r²SCAN", "program": "dft", "energy_above_hull_meV_per_atom": 0, "band_gap_eV": 0.59, "magnetic_order": "none"}, "notes_on_the_results": {"notes": ["The gap with spin–orbit coupling is HSE06's, less the 0.09 eV that the coupling takes from the gap in r²SCAN on this structure."]}, "run_times": {"this_property": ["HSE06 single point (8 atoms, 147 k-points): 34 s on 16 vCPUs (Intel Xeon).", "r²SCAN+SOC single point with band energies (8 atoms, 100 k-points, with a search for the band edges): 65 s on 16 vCPUs (Intel Xeon).", "Together these used 26 vCPU-minutes.", "Of these, the runs added for a study of the band edges with spin–orbit coupling used 17 vCPU-minutes."]}}